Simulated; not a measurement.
{"formula": "NaB3O5", "space_group": "P2_1/c", "property": "relaxed structure and ground state", "method": {"name": "PBE", "program": "dft", "in_general": "The crystal is relaxed with density functional theory in a plane-wave PAW code, using PBE, a GGA functional, with spin. DFT starts from a learned potential's guess (PET-MAD or PET-OMat) where that lies near the starting structure, and from the starting structure too where the guess goes far. A few collinear magnetic orders are tried wherever a moment survives, and the relaxation keeps the starting symmetry unless such an order lowers it. All this is at 0 K, for perfectly ordered crystals, without zero-point energy, spin–orbit coupling, a Hubbard U or long-range dispersion forces."}, "structure": {"cell": {"a": 9.223, "b": 11.129, "c": 12.226, "beta": 91.13}, "sites": [["Na", "4e", 0.0592, 0.1638, 0.2153], ["Na", "4e", 0.389, 0.0901, 0.0792], ["Na", "4e", 0.4029, 0.6323, 0.0648], ["B", "4e", 0.011, 0.2225, 0.9198], ["B", "4e", 0.1466, 0.6048, 0.4643], ["B", "4e", 0.2035, 0.6211, 0.6642], ["B", "4e", 0.2459, 0.1573, 0.4638], ["B", "4e", 0.2732, 0.1158, 0.6755], ["B", "4e", 0.2836, 0.5406, 0.8465], ["B", "4e", 0.3202, 0.5429, 0.3128], ["B", "4e", 0.3524, 0.169, 0.8594], ["B", "4e", 0.3585, 0.7407, 0.7892], ["O", "4e", 0.0227, 0.6773, 0.4767], ["O", "4e", 0.0619, 0.681, 0.6716], ["O", "4e", 0.1127, 0.1905, 0.4044], ["O", "4e", 0.1762, 0.5754, 0.3587], ["O", "4e", 0.218, 0.5213, 0.7461], ["O", "4e", 0.2236, 0.1629, 0.5804], ["O", "4e", 0.2259, 0.5691, 0.5546], ["O", "4e", 0.2971, 0.5032, 0.1978], ["O", "4e", 0.3006, 0.0383, 0.4307], ["O", "4e", 0.2964, 0.2023, 0.7579], ["O", "4e", 0.3162, 0.7147, 0.6843], ["O", "4e", 0.3468, 0.6537, 0.8707], ["O", "4e", 0.3653, 0.2485, 0.4421], ["O", "4e", 0.3921, 0.0517, 0.8796], ["O", "4e", 0.4154, 0.6492, 0.3171]], "relaxed_in": "PBE", "starting_structure": "a measured one from the Crystallography Open Database", "before_relaxation": {"space_group": "P2_1/c", "cell": {"a": 8.99, "b": 11.033, "c": 12.107, "beta": 90.5}, "sites": [["Na", "4e", 0.0594, 0.161, 0.2141], ["Na", "4e", 0.3858, 0.0949, 0.0805], ["Na", "4e", 0.3992, 0.63, 0.0638], ["B", "4e", 0.0154, 0.2197, 0.9165], ["B", "4e", 0.1452, 0.6018, 0.4649], ["B", "4e", 0.2049, 0.6195, 0.6643], ["B", "4e", 0.2488, 0.1577, 0.4641], ["B", "4e", 0.2773, 0.1189, 0.6741], ["B", "4e", 0.286, 0.5403, 0.8471], ["B", "4e", 0.3214, 0.5399, 0.3115], ["B", "4e", 0.3603, 0.1726, 0.8572], ["B", "4e", 0.3601, 0.7412, 0.7882], ["O", "4e", 0.0177, 0.6729, 0.4795], ["O", "4e", 0.0598, 0.6797, 0.6742], ["O", "4e", 0.1157, 0.1913, 0.4008], ["O", "4e", 0.1735, 0.5718, 0.3593], ["O", "4e", 0.221, 0.5198, 0.7472], ["O", "4e", 0.2231, 0.1664, 0.5803], ["O", "4e", 0.2273, 0.5677, 0.5546], ["O", "4e", 0.2973, 0.5009, 0.1969], ["O", "4e", 0.3031, 0.0365, 0.4326], ["O", "4e", 0.3084, 0.2056, 0.7545], ["O", "4e", 0.3193, 0.7147, 0.6837], ["O", "4e", 0.3477, 0.6555, 0.8709], ["O", "4e", 0.3723, 0.2457, 0.4408], ["O", "4e", 0.3953, 0.0541, 0.8796], ["O", "4e", 0.4169, 0.6472, 0.3163]]}}, "values": {"volume_Å3_per_atom": 11.62, "density_g_per_cm3": 2.15, "formation_energy_eV_per_atom": -2.389, "band_gap_eV": 5.25, "least_direct_gap_eV": 5.25, "magnetic_order": "none"}, "measured": ["The calculation began from the structure of COD 2107353 (Krogh-Moe, Acta Crystallographica Section B, 1972)."], "notes_on_the_results": {"notes": ["Relaxed NaB₃O₅: space group P2_1/c, 108 atoms in the primitive cell, 11.62 Å³ per atom, 2.15 g/cm³", "Neighbours: Na1 has 7 O at 2.37 to 2.97 Å. Na2 has 6 O at 2.28 to 2.88 Å [1 more O at 3.14 Å]. Na3 has 6 O at 2.39 to 2.93 Å [1 more O at 3.09 Å]. B1, B2, B5, B6, B8 and B9 have 3 O at 1.35 to 1.42 Å. B3, B4 and B7 have 4 O at 1.45 to 1.52 Å. O1, O2, O3, O4, O7, O8, O11, O12 and O15 have 2 B at 1.36 to 1.50 Å (119 to 133° apart) and 1 Na at 2.28 to 2.53 Å. O5 has 2 B at 1.37 and 1.50 Å (121° apart) and 2 Na at 2.55 and 2.88 Å. O6 and O10 have 2 B at 1.35 to 1.45 Å (121 to 141° apart) and 1 Na at 2.69 to 2.97 Å. O9 has 2 B at 1.36 and 1.48 Å (139° apart) and 2 Na at 2.67 and 2.93 Å. O13 and O14 have 2 B at 1.37 to 1.52 Å (117 to 122° apart) and 2 Na at 2.46 to 2.60 Å. The shortest Na–B distance is 2.84 Å and Na–Na 3.48 Å.", "Formation energy: −2.389 eV per atom, from bcc Na (space group Im-3m), α-rhombohedral B (space group R-3m) and O₂ molecules.", "Magnetism: no moments survive from a start with parallel spins.", "Band gap (PBE): 5.25 eV, direct, at Γ."]}, "run_times": {"this_calculation": ["The learned potential PET-MAD, first guess at the structure, which DFT may not use (108 atoms): 37 s on 4 vCPUs (Intel Xeon).", "PBE single point, 2 runs (108 atoms): 58 s (12 k-points, spin-polarised) and 1.8 min (36 k-points) on 16 vCPUs (AMD EPYC).", "PBE relaxation (108 atoms, 12 k-points, 9 steps): 85 s on 16 vCPUs (AMD EPYC).", "PBE single point with band energies, 2 runs (108 atoms, 12 k-points): 27 s (bands at 6 k-points) and 52 s (bands at 56 k-points) on 16 vCPUs (AMD EPYC).", "Together these used 90 vCPU-minutes."]}}